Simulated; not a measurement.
{"formula": "ZnIn5Ga", "space_group": "C2/c", "property": "optical response and colour of a metal", "method": {"name": "r²SCAN", "program": "dft", "known_error": "In our tests on 21 metals, its reflectance near 633 nm missed the measured one by 4 percentage points in the median, but by 19 to 28 in copper, TiN and AuAl₂, and in an earlier test by 38 in VN."}, "notes": ["The spectrum is that of independent particles, without local fields or spin–orbit coupling. The free electrons' damping isn't calculated, but taken as 0.1 eV. The transitions between bands are smeared by 0.1 eV, and their lifetimes, which would smooth peaks and dips, are left out.", "A reflectance is a flat surface's at normal incidence, and the colour is that of its mirror reflection in daylight. They and ε are means over polarisations. The film is free-standing and has that mean ε, and the sunlight is AM1.5G. The sphere is far smaller than the wavelength, and a value for a range is a mean over photon energy.", "The lowest plasmon is taken as the first energy at which ε₁ rises through zero with an ε₂ under 2, or under 5 if that zero is sharp. The strongest peak of energy loss can lie far higher. Over 8 eV ε₁ often grazes zero, so the plasmon can be many eV wide, and another zero could have counted. Its energy hasn't been tested against measurement."], "structure": {"cell": {"a": 9.07, "b": 7.097, "c": 10.657, "beta": 101.47}, "sites": [["Zn", "4e", 0, 0.032, 0.25], ["In", "4e", 0, 0.638, 0.25], ["In", "8f", 0.1491, 0.3802, 0.0598], ["In", "8f", 0.2227, 0.3032, 0.3557], ["Ga", "4a", 0, 0, 0]], "relaxed_in": "r²SCAN", "starting_structure": "a calculated one from the Alexandria database"}, "values": {"unscreened_plasma_energy_of_free_electrons_eV": 7.17, "least_unscreened_plasma_energy_over_polarisations_eV": 6.62, "polarisation_of_plasmon_and_onset": "in the direction in which the crystal conducts best", "lowest_plasmon_eV": 11.32, "interband_onset_eV": null, "reflectance_percent": {"450 nm": 89, "550 nm": 89, "633 nm": 89, "650 nm": 89}, "permittivity_at_633_nm": {"ε1": -42, "ε2": 17}, "interband_ε2": {"0.5 eV": 255, "0.75 eV": 130, "1 eV": 77, "1.25 eV": 50, "1.5 eV": 33, "2 eV": 15, "3 eV": 4.9, "5 eV": 1.1}, "plasmonic_quality_−ε1/ε2_at_633_nm": 2.5, "colour_CIELAB": {"L*": 96, "a*": 0, "b*": 0, "C*": 0}, "sunlight_absorbed_by_an_opaque_piece_percent": 10, "daylight_through_a_10_nm_film_percent": 14, "width_of_hyperbolic_range_eV": 0.0, "absorption_of_a_small_sphere_in_water_um2_per_um3": {"400 to 700 nm": 3.8, "700 to 1350 nm": 0.93}, "mean_interband_ε2_from_800_to_2500_nm": 95}, "ground_state": {"method": "r²SCAN", "program": "dft", "energy_above_hull_meV_per_atom": 84, "magnetic_order": "none"}, "notes_on_the_results": {"notes": ["The free electrons' plasma energy is 7.17 eV (7.9 at 34° from a, 6.9 along b and 6.6 at 46° from c). The plasmon is given for light polarised in the direction in which the crystal conducts best. With the transitions between bands, the lowest plasmon lies at 11.32 eV, where that polarisation's ε₁ rises through zero and ε₂, with the free electrons' part, is 0.16.", "For light polarised in the direction in which the crystal conducts best, the ε₂ of the transitions between bands is already over 1 at 0.3 eV, the lowest energy that is looked at, so no onset is given. A clear window, in which it stays under 1 just above the plasmon, is looked for only where the plasmon lies under 5 eV.", "At 633 nm, depending on the polarisation, the reflectance runs from 87 to 92%, a contrast of 5 points.", "The absorption of a small sphere of it in water has no strong, clear peak between 0.5 and 5 eV, but rises to 76 μm² per μm³ by 5 eV. The sphere's plasmon needs ε₁ near −3.5 and a small ε₂."]}, "run_times": {"this_property": ["r²SCAN single point with independent-particle optics (14 atoms, 192 k-points, 187 bands, k·p interpolation between the k-points): 2.0 min on 16 vCPUs (Intel Xeon)."]}}